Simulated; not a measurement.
{"formula": "LiBiAs2O7", "space_group": "C2", "property": "electric field gradients and quadrupole couplings", "method": {"name": "r²SCAN", "program": "dft", "known_error": "In our tests on 74 crystals, 83 quadrupole couplings of various elements lay typically 10% from the measured ones, and within 25% four times in five, though small ones can be far off."}, "notes": ["The gradients are for atoms at rest. Vzz is the tensor's principal value of largest size. A coupling is the size of eQVzz/h, for the isotope's tabulated quadrupole moment Q (Stone, IAEA, INDC(NDS)-0833, 2021, and for Bi arXiv:2503.19488). A site's number counts its element's sites in the structure's order. The gradients are calculated with harder PAW data than usual, which can change the gradients at elements other than Bi by about a tenth.", "Spin–orbit coupling is left out, which can move the gradients at and beside Bi. In our tests it moved some heavy elements' by next to nothing, and Bi's in Bi₂Se₃ by over half.", "The remaining notes are on the crystal's structure and ground state.", "With spin–orbit coupling a gap in r²SCAN is usually too narrow, so it needn't be nearer the real one than the gap without."], "structure": {"cell": {"a": 6.845, "b": 8.982, "c": 4.835, "beta": 99}, "sites": [["Li", "2a", 0, 0, 0], ["Bi", "2a", 0, 0.611, 0], ["As", "4c", 0.2326, 0.3191, 0.4157], ["O", "2b", 0, 0.3705, 0.5], ["O", "4c", 0.1212, 0.8072, 0.2721], ["O", "4c", 0.2206, 0.1614, 0.2292], ["O", "4c", 0.2254, 0.9703, 0.7669]], "relaxed_in": "r²SCAN", "starting_structure": "a calculated one from the Alexandria database"}, "values": {"sites": {"Li": {"Vzz_1e21_V_per_m2": -0.107, "asymmetry": 0.09, "isotope": "7Li", "quadrupole_coupling_size_MHz": 0.103, "highest_NQR_line_MHz": 0.052}, "Bi": {"Vzz_1e21_V_per_m2": 13.9, "asymmetry": 0.26, "Vzz_axis": "at 71° to its shortest bond (to O)", "isotope": "209Bi", "quadrupole_coupling_size_MHz": 142, "highest_NQR_line_MHz": 23.5}, "As": {"Vzz_1e21_V_per_m2": 15.4, "asymmetry": 0.19, "isotope": "75As", "quadrupole_coupling_size_MHz": 116, "highest_NQR_line_MHz": 58.2}, "O1": {"Vzz_1e21_V_per_m2": 15.4, "asymmetry": 0.33, "isotope": "17O", "quadrupole_coupling_size_MHz": 9.53, "highest_NQR_line_MHz": 2.8}, "O2": {"Vzz_1e21_V_per_m2": 13.8, "asymmetry": 0.25, "isotope": "17O", "quadrupole_coupling_size_MHz": 8.54, "highest_NQR_line_MHz": 2.53}, "O3": {"Vzz_1e21_V_per_m2": 13.5, "asymmetry": 0.47, "isotope": "17O", "quadrupole_coupling_size_MHz": 8.33, "highest_NQR_line_MHz": 2.4}, "O4": {"Vzz_1e21_V_per_m2": 13.7, "asymmetry": 0.26, "isotope": "17O", "quadrupole_coupling_size_MHz": 8.48, "highest_NQR_line_MHz": 2.51}}}, "ground_state": {"method": "r²SCAN", "program": "dft", "energy_above_hull_meV_per_atom": 44, "magnetic_order": "none"}, "notes_on_the_results": {"notes": ["By Löwdin's projections, Bi's p orbital along the axis of Vzz holds 0.46 electrons, and the two across it 0.49 each on average. These counts move charge from anions to cations, so they compare only between sites with like neighbours, and to about 0.03 electron. In our tests an imbalance of under 0.2 electron followed the gradient poorly.", "The remaining notes are on the crystal's structure and ground state.", "Without spin–orbit coupling, a wide gap in r²SCAN of an oxide of Bi is typically within about 10% of the measured edge of absorption."]}, "run_times": {"this_property": ["r²SCAN single point with electric field gradients (11 atoms, 288 k-points, 800 eV cutoff): 99 s on 4 vCPUs (Intel Xeon).", "r²SCAN single point (11 atoms, 288 k-points): 38 s on 4 vCPUs (Intel Xeon).", "Together these used 9.1 vCPU-minutes."]}}